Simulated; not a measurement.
{"material": "amorphous SiO₂/largely crystalline HfO₂ with an oxide layer of 75% Ca and 25% Mg", "family": "dipole layers between amorphous silica and largely crystalline hafnia", "design": {"dopant": "Ca", "codopant": "Mg", "share": 25}, "added_cations_1e14_per_cm2": {"Ca": 5.44, "Mg": 1.81}, "method": "Learned potentials made this structure. NEP89 quenched the two films, and PET-MAD relaxed them, and then, with every mass set to 25 u, melted the middle of the stack at 5000 K, held it at 3200 K for 4.5 ps, cooled it to 1400 K in 9 ps and then to 100 K, and relaxed it. r²SCAN at 500 eV (PAW, Γ point, dipole correction) then relaxed it for up to 12 steps, towards 0.12 eV/Å. Atoms tagged 0 stayed where the potentials put them, and those tagged 2 moved as one body. The undoped stacks' and crystalline oxides' values were calculated beforehand in the DFT code, with the same PAW files. A threshold shift is the vacuum step of a blank, which is the same stack with a layer of HfO₂, less this stack's.", "check_against_measurements": "This method missed its check: for six elements, differences between mean shifts were 0.32 V off, where 0.25 was allowed and predicting no change gives 0.44. That supports a large change's direction, and not its size. The other quantities are unchecked. No measured shift was compared for Ca.", "limits": "There is no silicon channel, gate metal or fixed charge, and the layer was put at the interface by hand. The potentials have no explicit long-range electrostatics. PET-MAD's energies favour large dipoles more than r²SCAN's do, so it probably exaggerates differences between layers. The slab's free faces can set its gap. The melt's height is fixed by an assumed volume for each oxide, which the added thickness mostly repeats.", "note": "This is one small glass. Its step scatters from glass to glass by 0.6 to 1.2 V, depending on the layer, so only the mean of many is a prediction. A state's shares are as the DFT code divides it among the atoms, and another division would give other shares.", "zero_of_the_shifts": "The blank only adds HfO₂ to HfO₂, which should shift nothing, yet its vacuum step lies 0.26 ± 0.05 V from that of the stack with no layer, for an unknown cause. So the zero of these shifts is unsure by about that much, and those from the blank were mostly more negative than the measured ones.", "threshold_shift_of_all_cells_V": {"mean": -0.756, "standard_error": 0.079, "cells": 127, "mean_from_the_stack_with_no_layer": -0.495}, "r2SCAN": {"vacuum_step_hafnia_less_silica_eV": -0.552, "slab_gap_eV": 4.119, "highest_filled_state_shares": {"O": 0.94, "Si": 0.01, "Hf": 0.03, "Ca": 0.02, "Mg": 0.0}, "lowest_empty_state_shares": {"O": 0.55, "Si": 0.07, "Hf": 0.25, "Ca": 0.12, "Mg": 0.01}, "threshold_shift_V": -1.04, "largest_force_left_eV_per_angstrom": 0.059, "dopants": {"Ca": {"effective_coordination_number": 4.32, "oxygen_bond_angstrom": 2.316, "share_of_its_oxygens_on_Si": 0.61, "share_of_its_oxygens_on_Hf": 0.48}, "Mg": {"effective_coordination_number": 3.77, "oxygen_bond_angstrom": 1.982, "share_of_its_oxygens_on_Si": 0.71, "share_of_its_oxygens_on_Hf": 0.29}}, "Si_O_Si_bridges": 42, "oxygens_on_one_Si": 12, "O_O_bonds": 0}, "structure_from_the_learned_potentials": {"cell_angstrom": [10.5, 10.5, 28.0], "elements": "O O O Si O Si O Si O O O Si Si O Si O Si O O Si O O O Si Si O O O Si Si O Si O Si O Si O Si O Si O O Si O Si O O O O Si O O O O O O O O O O Si O Si O Si O O O O O Si O O O O O Hf O Hf Hf Hf Hf O O O O Hf O O Hf O O Hf O O Hf O O Hf O O O Hf O O O O Hf O Hf Hf O O O Hf O Hf O Hf O Hf O O Hf O O O O O O O O O O Hf Hf O Hf O Hf O O Hf O O O O Ca O O Ca Ca O Ca Mg Ca O O Mg Ca", "tags": "0001011001011100000101101101110001101010100110110100101011000011010100011111211122112121222222122211211121212212221112121112222121121121221221121111111111111111", "positions_angstrom": [[5.747, 2.725, 7.424], [1.735, 3.892, 5.456], [0.318, 4.396, 7.602], [6.141, 3.196, 8.88], [6.294, 5.914, 7.285], [6.717, 2.886, 13.876], [10.139, 5.542, 12.753], [0.259, 4.372, 5.975], [9.318, 0.576, 5.194], [1.286, 7.15, 14.27], [5.131, 6.697, 5.189], [9.611, 9.712, 10.549], [1.021, 4.9, 9.038], [1.616, 3.776, 12.275], [8.843, 1.992, 5.854], [10.344, 5.91, 5.572], [7.461, 5.685, 8.387], [9.013, 8.357, 5.834], [1.593, 8.544, 7.558], [6.906, 8.143, 10.197], [6.5, 4.325, 5.234], [5.725, 8.874, 9.375], [9.402, 10.008, 12.124], [5.953, 2.95, 5.836], [1.523, 8.084, 9.113], [6.406, 8.164, 11.735], [3.918, 0.04, 8.421], [10.49, 4.703, 10.266], [10.391, 6.294, 14.226], [4.243, 8.954, 8.752], [9.634, 3.344, 5.364], [9.035, 6.769, 6.036], [1.346, 0.962, 8.227], [3.729, 4.092, 10.449], [6.516, 2.827, 12.166], [6.416, 5.857, 5.655], [0.426, 8.802, 10.082], [2.049, 9.017, 6.076], [6.268, 1.891, 9.823], [10.226, 0.905, 8.257], [7.174, 6.536, 9.776], [4.352, 7.884, 7.528], [3.193, 3.701, 6.184], [1.329, 6.495, 9.013], [5.738, 9.332, 12.767], [0.735, 9.336, 5.218], [3.024, 8.423, 9.73], [7.972, 1.955, 14.206], [9.304, 1.963, 7.423], [5.575, 1.807, 11.307], [8.743, 6.346, 7.609], [9.842, 10.011, 7.531], [3.846, 5.21, 11.575], [4.4, 3.028, 5.271], [8.304, 8.903, 9.987], [3.531, 5.275, 6.665], [5.045, 4.22, 9.463], [2.421, 4.145, 9.449], [7.236, 1.981, 5.519], [2.794, 10.474, 6.183], [9.833, 9.723, 5.93], [7.792, 6.409, 5.081], [0.176, 4.2, 11.859], [7.817, 10.366, 17.799], [3.943, 6.858, 6.291], [9.756, 0.675, 9.797], [7.516, 4.09, 8.704], [0.238, 5.26, 15.481], [2.828, 7.73, 5.478], [3.059, 2.506, 7.306], [2.815, 0.906, 7.536], [5.627, 0.306, 11.92], [4.282, 9.979, 17.24], [4.278, 8.929, 13.263], [0.143, 10.287, 17.838], [3.987, 5.111, 17.04], [0.445, 5.518, 22.489], [7.374, 7.887, 17.102], [5.556, 3.905, 17.501], [7.413, 1.593, 18.79], [2.196, 8.182, 21.384], [7.444, 5.518, 22.489], [5.606, 5.391, 18.994], [2.093, 10.342, 15.832], [7.445, 6.771, 20.905], [4.315, 2.255, 17.078], [9.194, 8.182, 21.387], [1.87, 5.537, 18.189], [7.442, 4.047, 21.101], [5.691, 2.931, 21.391], [0.443, 9.297, 21.101], [9.192, 4.37, 22.916], [7.445, 0.266, 22.495], [7.442, 1.52, 20.913], [3.286, 7.542, 16.951], [0.444, 0.265, 22.495], [5.699, 9.619, 22.916], [2.194, 4.368, 22.919], [9.241, 8.964, 17.248], [3.426, 5.607, 14.504], [7.447, 9.299, 21.098], [5.755, 0.286, 19.213], [7.392, 6.396, 18.63], [5.23, 2.449, 14.37], [5.689, 1.563, 22.867], [9.21, 5.43, 18.534], [2.192, 6.811, 22.857], [0.324, 6.583, 18.837], [5.694, 6.813, 22.859], [3.943, 5.518, 22.487], [2.249, 6.022, 15.956], [3.94, 4.045, 21.099], [9.192, 9.617, 22.919], [9.196, 1.561, 22.867], [0.658, 1.597, 18.771], [7.062, 5.28, 16.92], [2.156, 9.204, 17.525], [2.191, 1.558, 22.87], [0.369, 0.774, 15.593], [5.691, 4.372, 22.913], [3.986, 1.329, 18.778], [5.607, 7.888, 19.165], [0.29, 2.309, 16.913], [2.192, 2.928, 21.394], [0.444, 6.77, 20.904], [3.944, 6.771, 20.904], [2.196, 9.616, 22.914], [9.481, 9.805, 15.434], [9.196, 6.811, 22.861], [5.664, 2.781, 19.275], [9.133, 7.976, 19.176], [0.444, 1.518, 20.912], [2.205, 7.901, 19.279], [0.498, 7.775, 17.167], [9.192, 2.93, 21.393], [3.752, 6.392, 18.66], [3.941, 1.519, 20.912], [5.697, 8.182, 21.385], [7.032, 4.507, 14.002], [3.946, 0.265, 22.494], [3.948, 9.298, 21.1], [9.252, 2.384, 19.242], [6.008, 9.331, 17.91], [0.444, 4.045, 21.102], [9.014, 7.161, 14.404], [4.09, 2.565, 11.182], [2.319, 0.199, 18.86], [3.501, 3.722, 13.361], [9.396, 3.226, 11.948], [0.496, 1.476, 13.883], [7.814, 4.768, 11.854], [6.896, 6.533, 15.078], [2.28, 2.678, 19.275], [4.216, 0.63, 15.276], [9.379, 1.543, 12.864], [3.088, 7.064, 12.793], [7.23, 2.696, 17.191], [6.781, 9.298, 13.996], [8.715, 9.078, 13.794], [9.114, 3.928, 16.673]]}, "structure_after_r2SCAN": {"cell_angstrom": [10.5, 10.5, 28.0], "elements": "O O O Si O Si O Si O O O Si Si O Si O Si O O Si O O O Si Si O O O Si Si O Si O Si O Si O Si O Si O O Si O Si O O O O Si O O O O O O O O O O Si O Si O Si O O O O O Si O O O O O Hf O Hf Hf Hf Hf O O O O Hf O O Hf O O Hf O O Hf O O Hf O O O Hf O O O O Hf O Hf Hf O O O Hf O Hf O Hf O Hf O O Hf O O O O O O O O O O Hf Hf O Hf O Hf O O Hf O O O O Ca O O Ca Ca O Ca Mg Ca O O Mg Ca", "tags": "0001011001011100000101101101110001101010100110110100101011000011010100011111211122112121222222122211211121212212221112121112222121121121221221121111111111111111", "positions_angstrom": [[5.747, 2.725, 7.424], [1.735, 3.892, 5.456], [0.318, 4.396, 7.602], [6.146, 3.183, 8.876], [6.294, 5.914, 7.285], [6.519, 2.878, 13.804], [9.736, 5.606, 12.56], [0.259, 4.372, 5.975], [9.318, 0.576, 5.194], [0.922, 7.095, 14.099], [5.131, 6.697, 5.189], [9.546, 9.707, 10.494], [0.985, 4.914, 9.025], [1.37, 4.01, 12.282], [8.843, 1.992, 5.854], [10.344, 5.91, 5.572], [7.461, 5.685, 8.387], [9.013, 8.357, 5.834], [1.593, 8.544, 7.558], [6.916, 8.145, 10.164], [6.5, 4.325, 5.234], [5.68, 8.843, 9.409], [9.185, 9.997, 12.035], [5.953, 2.95, 5.836], [1.492, 8.096, 9.111], [6.546, 8.217, 11.738], [3.918, 0.04, 8.421], [10.376, 4.733, 10.164], [10.007, 6.283, 14.071], [4.216, 8.948, 8.757], [9.634, 3.344, 5.364], [9.035, 6.769, 6.036], [1.346, 0.962, 8.227], [3.698, 4.062, 10.383], [6.399, 2.683, 12.112], [6.416, 5.857, 5.655], [0.388, 8.806, 10.076], [2.049, 9.017, 6.076], [6.206, 1.848, 9.776], [10.226, 0.905, 8.257], [7.149, 6.528, 9.771], [4.352, 7.884, 7.528], [3.193, 3.701, 6.184], [1.316, 6.505, 9.019], [5.514, 9.258, 12.63], [0.735, 9.336, 5.218], [2.989, 8.428, 9.717], [7.872, 2.11, 14.205], [9.304, 1.963, 7.423], [5.435, 1.729, 11.221], [8.743, 6.346, 7.609], [9.842, 10.011, 7.531], [3.806, 5.135, 11.541], [4.4, 3.028, 5.271], [8.29, 8.894, 9.822], [3.531, 5.275, 6.665], [5.048, 4.212, 9.45], [2.378, 4.145, 9.418], [7.236, 1.981, 5.519], [2.794, 10.474, 6.183], [9.833, 9.723, 5.93], [7.792, 6.409, 5.081], [-0.077, 4.28, 11.766], [7.46, 10.209, 17.554], [3.943, 6.858, 6.291], [9.741, 0.682, 9.785], [7.516, 4.09, 8.704], [-0.17, 5.179, 15.252], [2.828, 7.73, 5.478], [3.059, 2.506, 7.306], [2.815, 0.906, 7.536], [5.371, 0.218, 11.782], [3.912, 9.861, 17.03], [4.09, 8.629, 12.872], [-0.218, 10.132, 17.577], [3.608, 4.97, 16.824], [0.062, 5.324, 22.229], [7.003, 7.739, 16.852], [5.174, 3.756, 17.268], [7.04, 1.43, 18.535], [1.813, 7.989, 21.124], [7.06, 5.325, 22.229], [5.247, 5.222, 18.766], [1.769, 10.227, 15.607], [7.062, 6.577, 20.645], [3.888, 2.128, 16.838], [8.811, 7.988, 21.127], [1.485, 5.408, 17.903], [7.059, 3.853, 20.841], [5.308, 2.738, 21.131], [0.06, 9.104, 20.841], [8.809, 4.177, 22.656], [7.062, 0.073, 22.235], [7.059, 1.327, 20.653], [2.933, 7.421, 16.716], [0.061, 0.072, 22.235], [5.316, 9.426, 22.656], [1.811, 4.175, 22.659], [8.876, 8.824, 16.948], [3.12, 5.555, 14.341], [7.064, 9.106, 20.838], [5.392, 0.117, 18.973], [7.029, 6.233, 18.373], [5.04, 2.423, 14.288], [5.306, 1.369, 22.607], [8.834, 5.27, 18.246], [1.809, 6.617, 22.597], [-0.069, 6.43, 18.572], [5.311, 6.62, 22.599], [3.56, 5.325, 22.227], [1.871, 5.916, 15.764], [3.557, 3.852, 20.839], [8.809, 9.424, 22.659], [8.812, 1.367, 22.607], [0.275, 1.435, 18.525], [6.66, 5.138, 16.664], [1.777, 9.065, 17.291], [1.808, 1.365, 22.61], [0.064, 0.677, 15.346], [5.308, 4.179, 22.653], [3.604, 1.157, 18.538], [5.221, 7.723, 18.899], [-0.064, 2.182, 16.679], [1.809, 2.735, 21.134], [0.06, 6.576, 20.644], [3.561, 6.578, 20.644], [1.813, 9.423, 22.654], [9.141, 9.753, 15.179], [8.813, 6.618, 22.601], [5.274, 2.604, 19.016], [8.761, 7.81, 18.898], [0.061, 1.325, 20.652], [1.823, 7.736, 19.024], [0.137, 7.632, 16.897], [8.809, 2.737, 21.133], [3.4, 6.252, 18.421], [3.558, 1.326, 20.652], [5.314, 7.989, 21.125], [6.729, 4.513, 13.822], [3.563, 0.072, 22.234], [3.565, 9.105, 20.84], [8.868, 2.207, 18.993], [5.64, 9.184, 17.672], [0.061, 3.852, 20.842], [8.627, 7.14, 14.281], [3.969, 2.513, 11.063], [1.938, 0.03, 18.648], [3.271, 3.669, 13.289], [9.19, 3.248, 11.796], [0.32, 1.448, 13.673], [7.554, 4.776, 11.752], [6.464, 6.476, 14.906], [1.901, 2.505, 19.017], [3.902, 0.601, 15.143], [9.17, 1.579, 12.73], [2.719, 6.902, 12.61], [6.83, 2.535, 16.943], [6.39, 9.387, 13.97], [8.314, 9.022, 13.587], [8.711, 3.737, 16.31]]}, "run_times": ["melt and quench of 2 cells with the learned potential PET-MAD, 64 runs (160 atoms): 1,933 to 5,438 s each on 4 vCPUs (AMD EPYC, Intel Xeon).", "r²SCAN relaxation, 127 runs (160 atoms): 93 to 488 s each on 16 vCPUs (AMD EPYC, Intel Xeon).", "HSE06 single point, 4 runs (160 atoms): 426 to 916 s each on 16 vCPUs (AMD EPYC, Intel Xeon)."]}